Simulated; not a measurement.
{"material": "amorphous SiO₂ on 4H-SiC", "family": "amorphous insulators on GaN and silicon carbide", "design": {"channel": "4H-SiC", "host": "Si", "guest": null, "share": 0.5, "nitrogen": 0}, "what": "one periodic stack of amorphous SiO₂ and 4H-SiC(0001), with two interfaces", "formula": "C120H24O84Si156", "method": "Quenched from the melt with the learned potential PET-MAD, and partly relaxed in r²SCAN with the channel's inner planes held. The barriers use this stack's line-up, HSE06 edges for the channel, and dielectric-dependent PBE0 edges for the vibrating glass. The channel is two mirrored halves, whose backs are capped with hydrogen and face each other across a gap.", "check_against_measurements": {"summary": "Barriers for holes were compared with 18 photoemission values from three groups, mostly of simple oxides on GaN. A change of insulator within one group's values was 0.63 eV off, against 1.03 eV for predicting no change, but among the metal oxides alone it was hardly better than predicting no change. Barriers for electrons failed the same check (1.6 eV off, no better than no change), and oxynitrides, the interface's own dipole and the other properties are unchecked.", "properties": {"barrier for holes": {"bar": "missed, with an error in a change of 0.63 eV, where 0.5 was allowed and predicting no change gives 1.03", "least_change_taken_as_resolved": "0.65 eV"}}, "failed": {"barrier for electrons": "an error in a change of 1.63 eV, against a bar of 0.50 and 1.60 for predicting no change"}}, "caveats": ["The hybrid's gaps of these glasses can miss those of real films by about 2 eV either way. Silica's is 9.9 eV against a measured 8.9 (Afanas'ev and Stesmans, 2000), and MgO's barriers on GaN are 2.3 eV for holes and 0.1 for electrons, against a measured 1.2 and 2.8 (Supardan and colleagues, 2019)."], "caution": "Some of these results are doubtful; see the notes after them.", "against_photoemission": "In this design's mean, the insulator's conduction edge over the channel's valence edge is 0.31 eV above one group's measured value, and the barrier for holes is 0.62 eV above one group's measured value.", "quench_ps": 13.8, "barriers_ev": {"electrons": 3.952, "holes": 2.741}, "r2scan_gap_at_one_k_point_ev": 0.723, "largest_force_left_ev_angstrom": 0.029, "structure_from_learned_potential": {"lattice_angstrom": [[9.228, 5.328, 0.0], [-9.228, 5.328, 0.0], [0.0, 0.0, 45.535]], "sites_fractional": [["Si", 0.0036, 0.4986, 0.6032], ["Si", 0.1706, 0.8391, 0.6055], ["Si", 0.9952, 0.0129, 0.6048], ["Si", 0.1694, 0.3402, 0.6002], ["Si", 0.3357, 0.6702, 0.6001], ["Si", 0.3324, 0.1736, 0.6012], ["Si", 0.5021, 0.5053, 0.6007], ["Si", 0.6663, 0.8375, 0.6006], ["Si", 0.5032, 0.0074, 0.6013], ["Si", 0.6631, 0.3318, 0.6014], ["Si", 0.8348, 0.6708, 0.5952], ["Si", 0.8264, 0.169, 0.6004], ["C", 0.1653, 0.6705, 0.5894], ["C", 0.3321, 0.0031, 0.5893], ["C", 0.1636, 0.1692, 0.5881], ["C", 0.3366, 0.5042, 0.5865], ["C", 0.5008, 0.8385, 0.5875], ["C", 0.501, 0.3382, 0.5877], ["C", 0.6691, 0.6711, 0.5867], ["C", 0.8313, 0.0036, 0.5879], ["C", 0.6648, 0.1708, 0.5856], ["C", 0.8353, 0.5021, 0.5899], ["C", 0.0022, 0.8419, 0.5919], ["C", 0.9985, 0.3341, 0.5875], ["Si", 0.1664, 0.6676, 0.5471], ["Si", 0.333, 0.0, 0.5471], ["Si", 0.1654, 0.1668, 0.5467], ["Si", 0.3337, 0.5004, 0.5458], ["Si", 0.5003, 0.8347, 0.5462], ["Si", 0.4998, 0.3335, 0.5464], ["Si", 0.6667, 0.6672, 0.5453], ["Si", 0.8333, 0.0011, 0.5465], ["Si", 0.6659, 0.1669, 0.5455], ["Si", 0.8337, 0.4995, 0.5464], ["Si", 0.0013, 0.8359, 0.547], ["Si", 0.9997, 0.3335, 0.5463], ["C", 0.1667, 0.5, 0.5328], ["C", 0.3333, 0.8333, 0.5328], ["C", 0.1667, 1.0, 0.5328], ["C", 0.3333, 0.3333, 0.5328], ["C", 0.5, 0.6667, 0.5328], ["C", 0.5, 0.1667, 0.5328], ["C", 0.6667, 0.5, 0.5328], ["C", 0.8333, 0.8333, 0.5328], ["C", 0.6667, 1.0, 0.5328], ["C", 0.8333, 0.3333, 0.5328], ["C", 0.0, 0.6667, 0.5328], ["C", 0.0, 0.1667, 0.5328], ["Si", 0.1667, 0.5, 0.4912], ["Si", 0.3333, 0.8333, 0.4912], ["Si", 0.1667, 1.0, 0.4912], ["Si", 0.3333, 0.3333, 0.4912], ["Si", 0.5, 0.6667, 0.4912], ["Si", 0.5, 0.1667, 0.4912], ["Si", 0.6667, 0.5, 0.4912], ["Si", 0.8333, 0.8333, 0.4912], ["Si", 0.6667, 1.0, 0.4912], ["Si", 0.8333, 0.3333, 0.4912], ["Si", 0.0, 0.6667, 0.4912], ["Si", 0.0, 0.1667, 0.4912], ["C", 0.1667, 0.6667, 0.4774], ["C", 0.3333, 0.0, 0.4774], ["C", 0.1667, 0.1667, 0.4774], ["C", 0.3333, 0.5, 0.4774], ["C", 0.5, 0.8333, 0.4774], ["C", 0.5, 0.3333, 0.4774], ["C", 0.6667, 0.6667, 0.4774], ["C", 0.8333, 0.0, 0.4774], ["C", 0.6667, 0.1667, 0.4774], ["C", 0.8333, 0.5, 0.4774], ["C", 0.0, 0.8333, 0.4774], ["C", 0.0, 0.3333, 0.4774], ["Si", 0.1667, 0.6667, 0.4359], ["Si", 0.3333, 0.0, 0.4359], ["Si", 0.1667, 0.1667, 0.4359], ["Si", 0.3333, 0.5, 0.4359], ["Si", 0.5, 0.8333, 0.4359], ["Si", 0.5, 0.3333, 0.4359], ["Si", 0.6667, 0.6667, 0.4359], ["Si", 0.8333, 0.0, 0.4359], ["Si", 0.6667, 0.1667, 0.4359], ["Si", 0.8333, 0.5, 0.4359], ["Si", 0.0, 0.8333, 0.4359], ["Si", 0.0, 0.3333, 0.4359], ["C", 1.0, 0.5, 0.4222], ["C", 0.1667, 0.8333, 0.4222], ["C", 0.0, 0.0, 0.4222], ["C", 0.1667, 0.3333, 0.4222], ["C", 0.3333, 0.6667, 0.4222], ["C", 0.3333, 0.1667, 0.4222], ["C", 0.5, 0.5, 0.4222], ["C", 0.6667, 0.8333, 0.4222], ["C", 0.5, 1.0, 0.4222], ["C", 0.6667, 0.3333, 0.4222], ["C", 0.8333, 0.6667, 0.4222], ["C", 0.8333, 0.1667, 0.4222], ["Si", 1.0, 0.5, 0.3807], ["Si", 0.1667, 0.8333, 0.3807], ["Si", 0.0, 0.0, 0.3807], ["Si", 0.1667, 0.3333, 0.3807], ["Si", 0.3333, 0.6667, 0.3807], ["Si", 0.3333, 0.1667, 0.3807], ["Si", 0.5, 0.5, 0.3807], ["Si", 0.6667, 0.8333, 0.3807], ["Si", 0.5, 1.0, 0.3807], ["Si", 0.6667, 0.3333, 0.3807], ["Si", 0.8333, 0.6667, 0.3807], ["Si", 0.8333, 0.1667, 0.3807], ["C", 0.1667, 0.6667, 0.3668], ["C", 0.3333, 0.0, 0.3668], ["C", 0.1667, 0.1667, 0.3668], ["C", 0.3333, 0.5, 0.3668], ["C", 0.5, 0.8333, 0.3668], ["C", 0.5, 0.3333, 0.3668], ["C", 0.6667, 0.6667, 0.3668], ["C", 0.8333, 0.0, 0.3668], ["C", 0.6667, 0.1667, 0.3668], ["C", 0.8333, 0.5, 0.3668], ["C", 0.0, 0.8333, 0.3668], ["C", 0.0, 0.3333, 0.3668], ["H", 0.1667, 0.6667, 0.3433], ["H", 0.3333, 0.0, 0.3433], ["H", 0.1667, 0.1667, 0.3433], ["H", 0.3333, 0.5, 0.3433], ["H", 0.5, 0.8333, 0.3433], ["H", 0.5, 0.3333, 0.3433], ["H", 0.6667, 0.6667, 0.3433], ["H", 0.8333, 0.0, 0.3433], ["H", 0.6667, 0.1667, 0.3433], ["H", 0.8333, 0.5, 0.3433], ["H", 0.0, 0.8333, 0.3433], ["H", 0.0, 0.3333, 0.3433], ["Si", 0.0004, 0.5016, 0.0013], ["Si", 0.1648, 0.8349, 0.9999], ["Si", 0.0052, 0.0132, 0.9962], ["Si", 0.1819, 0.3344, 0.9982], ["Si", 0.3354, 0.6712, 0.9996], ["Si", 0.3375, 0.1581, 0.9974], ["Si", 0.5055, 0.502, 0.9985], ["Si", 0.668, 0.8356, 0.0005], ["Si", 0.5023, 0.0003, 0.002], ["Si", 0.6692, 0.3378, 0.0006], ["Si", 0.8355, 0.6693, 0.0006], ["Si", 0.8298, 0.1657, 0.0006], ["C", 0.1674, 0.6691, 0.0137], ["C", 0.3341, 0.9968, 0.0142], ["C", 0.1734, 0.1661, 0.0125], ["C", 0.3389, 0.5041, 0.0123], ["C", 0.5019, 0.834, 0.0148], ["C", 0.498, 0.3313, 0.0126], ["C", 0.6679, 0.6685, 0.0136], ["C", 0.8371, 0.0025, 0.0133], ["C", 0.6673, 0.1708, 0.0147], ["C", 0.835, 0.5026, 0.0151], ["C", 0.0001, 0.8404, 0.0119], ["C", 0.0057, 0.3324, 0.0115], ["Si", 0.167, 0.6676, 0.0553], ["Si", 0.3333, 0.9997, 0.0554], ["Si", 0.1678, 0.1661, 0.0545], ["Si", 0.3345, 0.5006, 0.0547], ["Si", 0.5001, 0.8331, 0.0557], ["Si", 0.4987, 0.3325, 0.0547], ["Si", 0.6665, 0.6668, 0.0552], ["Si", 0.8348, 0.0003, 0.055], ["Si", 0.6668, 0.1677, 0.0558], ["Si", 0.8334, 0.5004, 0.0558], ["Si", 0.9998, 0.8354, 0.0545], ["Si", 0.0013, 0.3328, 0.0545], ["C", 0.1667, 0.5, 0.069], ["C", 0.3333, 0.8333, 0.069], ["C", 0.1667, 1.0, 0.069], ["C", 0.3333, 0.3333, 0.069], ["C", 0.5, 0.6667, 0.069], ["C", 0.5, 0.1667, 0.069], ["C", 0.6667, 0.5, 0.069], ["C", 0.8333, 0.8333, 0.069], ["C", 0.6667, 1.0, 0.069], ["C", 0.8333, 0.3333, 0.069], ["C", 0.0, 0.6667, 0.069], ["C", 0.0, 0.1667, 0.069], ["Si", 0.1667, 0.5, 0.1106], ["Si", 0.3333, 0.8333, 0.1106], ["Si", 0.1667, 1.0, 0.1106], ["Si", 0.3333, 0.3333, 0.1106], ["Si", 0.5, 0.6667, 0.1106], ["Si", 0.5, 0.1667, 0.1106], ["Si", 0.6667, 0.5, 0.1106], ["Si", 0.8333, 0.8333, 0.1106], ["Si", 0.6667, 1.0, 0.1106], ["Si", 0.8333, 0.3333, 0.1106], ["Si", 0.0, 0.6667, 0.1106], ["Si", 0.0, 0.1667, 0.1106], ["C", 0.1667, 0.6667, 0.1244], ["C", 0.3333, 0.0, 0.1244], ["C", 0.1667, 0.1667, 0.1244], ["C", 0.3333, 0.5, 0.1244], ["C", 0.5, 0.8333, 0.1244], ["C", 0.5, 0.3333, 0.1244], ["C", 0.6667, 0.6667, 0.1244], ["C", 0.8333, 0.0, 0.1244], ["C", 0.6667, 0.1667, 0.1244], ["C", 0.8333, 0.5, 0.1244], ["C", 0.0, 0.8333, 0.1244], ["C", 0.0, 0.3333, 0.1244], ["Si", 0.1667, 0.6667, 0.1659], ["Si", 0.3333, 0.0, 0.1659], ["Si", 0.1667, 0.1667, 0.1659], ["Si", 0.3333, 0.5, 0.1659], ["Si", 0.5, 0.8333, 0.1659], ["Si", 0.5, 0.3333, 0.1659], ["Si", 0.6667, 0.6667, 0.1659], ["Si", 0.8333, 0.0, 0.1659], ["Si", 0.6667, 0.1667, 0.1659], ["Si", 0.8333, 0.5, 0.1659], ["Si", 0.0, 0.8333, 0.1659], ["Si", 0.0, 0.3333, 0.1659], ["C", 1.0, 0.5, 0.1796], ["C", 0.1667, 0.8333, 0.1796], ["C", 0.0, 0.0, 0.1796], ["C", 0.1667, 0.3333, 0.1796], ["C", 0.3333, 0.6667, 0.1796], ["C", 0.3333, 0.1667, 0.1796], ["C", 0.5, 0.5, 0.1796], ["C", 0.6667, 0.8333, 0.1796], ["C", 0.5, 1.0, 0.1796], ["C", 0.6667, 0.3333, 0.1796], ["C", 0.8333, 0.6667, 0.1796], ["C", 0.8333, 0.1667, 0.1796], ["Si", 1.0, 0.5, 0.2212], ["Si", 0.1667, 0.8333, 0.2212], ["Si", 0.0, 0.0, 0.2212], ["Si", 0.1667, 0.3333, 0.2212], ["Si", 0.3333, 0.6667, 0.2212], ["Si", 0.3333, 0.1667, 0.2212], ["Si", 0.5, 0.5, 0.2212], ["Si", 0.6667, 0.8333, 0.2212], ["Si", 0.5, 1.0, 0.2212], ["Si", 0.6667, 0.3333, 0.2212], ["Si", 0.8333, 0.6667, 0.2212], ["Si", 0.8333, 0.1667, 0.2212], ["C", 0.1667, 0.6667, 0.235], ["C", 0.3333, 0.0, 0.235], ["C", 0.1667, 0.1667, 0.235], ["C", 0.3333, 0.5, 0.235], ["C", 0.5, 0.8333, 0.235], ["C", 0.5, 0.3333, 0.235], ["C", 0.6667, 0.6667, 0.235], ["C", 0.8333, 0.0, 0.235], ["C", 0.6667, 0.1667, 0.235], ["C", 0.8333, 0.5, 0.235], ["C", 0.0, 0.8333, 0.235], ["C", 0.0, 0.3333, 0.235], ["H", 0.1667, 0.6667, 0.2585], ["H", 0.3333, 0.0, 0.2585], ["H", 0.1667, 0.1667, 0.2585], ["H", 0.3333, 0.5, 0.2585], ["H", 0.5, 0.8333, 0.2585], ["H", 0.5, 0.3333, 0.2585], ["H", 0.6667, 0.6667, 0.2585], ["H", 0.8333, 0.0, 0.2585], ["H", 0.6667, 0.1667, 0.2585], ["H", 0.8333, 0.5, 0.2585], ["H", 0.0, 0.8333, 0.2585], ["H", 0.0, 0.3333, 0.2585], ["O", 0.3272, 0.8618, 0.9249], ["O", 0.6745, 0.1854, 0.6863], ["O", 0.8455, 0.331, 0.7248], ["Si", 0.577, 0.1374, 0.7904], ["Si", 0.8353, 0.7926, 0.8735], ["Si", 0.2757, 0.9676, 0.9412], ["O", 0.0642, 0.049, 0.7432], ["O", 0.365, 0.3576, 0.7406], ["Si", 0.4929, 0.3772, 0.7179], ["O", 0.0101, 0.4779, 0.6387], ["O", 0.6487, 0.8711, 0.8071], ["O", 0.321, 0.8112, 0.7354], ["Si", 0.9019, 0.9498, 0.7304], ["Si", 0.6806, 0.4746, 0.8451], ["O", 0.2317, 0.0243, 0.9118], ["O", 0.3368, 0.6796, 0.9642], ["O", 0.5227, 0.0296, 0.6367], ["Si", 0.2551, 0.7672, 0.8466], ["O", 0.8735, 0.8979, 0.845], ["O", 0.3404, 0.1199, 0.9616], ["O", 0.6951, 0.6772, 0.7795], ["O", 0.0131, 0.1806, 0.8449], ["O", 0.5233, 0.5324, 0.6358], ["O", 0.6629, 0.8556, 0.9647], ["Si", 0.3152, 0.1877, 0.6711], ["O", 0.9902, 0.2572, 0.6751], ["O", 0.851, 0.3767, 0.9188], ["Si", 0.0959, 0.2122, 0.9402], ["Si", 0.3897, 0.4492, 0.8332], ["Si", 0.8935, 0.4959, 0.7313], ["O", 0.6629, 0.3129, 0.6367], ["O", 0.3464, 0.0591, 0.6791], ["O", 0.0632, 0.6048, 0.7373], ["O", 0.5906, 0.0225, 0.7269], ["O", 0.223, 0.3256, 0.963], ["O", 0.0393, 0.3896, 0.8742], ["Si", 0.6815, 0.508, 0.951], ["Si", 0.3462, 0.6733, 0.6706], ["Si", 0.0896, 0.4074, 0.6588], ["O", 0.5815, 0.1878, 0.8217], ["O", 0.673, 0.3613, 0.9649], ["O", 0.0196, 0.0572, 0.9595], ["Si", 0.0805, 0.5549, 0.8688], ["O", 0.5596, 0.2737, 0.7229], ["Si", 0.6553, 0.996, 0.9518], ["O", 0.001, 0.2888, 0.94], ["O", 0.0981, 0.6298, 0.8355], ["O", 0.5511, 0.3931, 0.7785], ["O", 0.9908, 0.5085, 0.9662], ["O", 0.7375, 0.8124, 0.8982], ["O", 0.5248, 0.7775, 0.7565], ["O", 0.9782, 0.0339, 0.64], ["O", 0.1999, 0.5301, 0.6811], ["Si", 0.2471, 0.8868, 0.6754], ["O", 0.1316, 0.8263, 0.7021], ["O", 0.4252, 0.3416, 0.6848], ["O", 0.4682, 0.6229, 0.8311], ["Si", 0.0234, 0.0393, 0.8355], ["O", 0.9921, 0.8391, 0.8875], ["O", 0.814, 0.5321, 0.7575], ["O", 0.579, 0.8652, 0.8639], ["O", 0.749, 0.6865, 0.6702], ["O", 0.3019, 0.1458, 0.7759], ["Si", 0.8047, 0.4642, 0.897], ["O", 0.8642, 0.7864, 0.7231], ["Si", 0.6678, 0.812, 0.7755], ["Si", 0.5241, 0.7941, 0.832], ["Si", 0.3154, 0.7039, 0.9296], ["Si", 0.9968, 0.1085, 0.6733], ["O", 0.1776, 0.3614, 0.6354], ["O", 0.1592, 0.8471, 0.9641], ["O", 0.3296, 0.1973, 0.6357], ["O", 0.2727, 0.3885, 0.8591], ["O", 0.7146, 0.3799, 0.8682], ["Si", 0.3792, 0.3218, 0.7749], ["Si", 0.0023, 0.4366, 0.9362], ["O", 0.6127, 0.5476, 0.7175], ["O", 0.6616, 0.8195, 0.6359], ["O", 0.1593, 0.0691, 0.8565], ["O", 0.1215, 0.2149, 0.904], ["O", 0.1555, 0.141, 0.6821], ["Si", 0.6637, 0.1721, 0.6526], ["O", 0.7976, 0.942, 0.7568], ["O", 0.7423, 0.6312, 0.8612], ["O", 0.6515, 0.9895, 0.9167], ["O", 0.2548, 0.6699, 0.8747], ["O", 0.5132, 0.9969, 0.9659], ["O", 0.5094, 0.4048, 0.8402], ["O", 0.4922, 0.6748, 0.6803], ["O", 0.3524, 0.8209, 0.6782], ["Si", 0.158, 0.7787, 0.7353], ["O", 0.5353, 0.5073, 0.9626], ["O", 0.3407, 0.6662, 0.635], ["O", 0.1727, 0.8463, 0.6416], ["O", 0.8535, 0.5529, 0.7009], ["O", 0.82, 0.6526, 0.9648], ["Si", 0.6019, 0.8405, 0.898], ["O", 0.7889, 0.1389, 0.9658], ["Si", 0.4797, 0.8998, 0.7492], ["Si", 0.6683, 0.2028, 0.7251], ["Si", 0.6053, 0.6762, 0.6568], ["O", 0.7985, 0.1644, 0.6355], ["O", 0.3857, 0.8127, 0.8242], ["Si", 0.1365, 0.0156, 0.7716], ["O", 0.2486, 0.9003, 0.8608], ["O", 0.7076, 0.5143, 0.9162], ["O", 0.1316, 0.8656, 0.762], ["O", 0.0506, 0.0127, 0.8014], ["O", 0.884, 0.0082, 0.6983], ["O", 0.3181, 0.3818, 0.8007], ["O", 0.767, 0.5169, 0.8141], ["Si", 0.1118, 0.2867, 0.8719], ["Si", 0.7722, 0.6441, 0.7037], ["O", 0.6792, 0.2207, 0.7638], ["Si", 0.71, 0.5327, 0.7825], ["Si", 0.1595, 0.9561, 0.8802], ["O", 0.9641, 0.586, 0.885], ["O", 0.4638, 0.9772, 0.7785], ["O", 0.1563, 0.5618, 0.9225], ["O", 0.4557, 0.7128, 0.9131]]}, "structure_after_r2scan": {"lattice_angstrom": [[9.228, 5.328, 0.0], [-9.228, 5.328, 0.0], [0.0, 0.0, 45.535]], "sites_fractional": [["Si", 0.0031, 0.4961, 0.6037], ["Si", 0.17, 0.8366, 0.606], ["Si", 0.9946, 0.0105, 0.6051], ["Si", 0.1685, 0.3377, 0.6004], ["Si", 0.335, 0.6681, 0.6006], ["Si", 0.3311, 0.1707, 0.6017], ["Si", 0.501, 0.5026, 0.6009], ["Si", 0.6657, 0.8351, 0.601], ["Si", 0.5024, 0.0049, 0.6016], ["Si", 0.662, 0.3293, 0.602], ["Si", 0.8337, 0.6688, 0.5959], ["Si", 0.826, 0.1668, 0.6008], ["C", 0.1649, 0.6685, 0.5897], ["C", 0.3316, 0.0012, 0.5895], ["C", 0.1632, 0.1673, 0.5883], ["C", 0.3355, 0.5025, 0.5868], ["C", 0.5001, 0.8362, 0.5878], ["C", 0.4998, 0.3356, 0.5881], ["C", 0.6681, 0.6689, 0.5867], ["C", 0.8306, 0.0015, 0.5881], ["C", 0.6643, 0.1689, 0.5858], ["C", 0.8346, 0.5002, 0.5903], ["C", 0.0017, 0.8399, 0.5922], ["C", 0.9979, 0.3322, 0.5876], ["Si", 0.1664, 0.6672, 0.5474], ["Si", 0.333, 0.9996, 0.5474], ["Si", 0.1652, 0.1665, 0.5469], ["Si", 0.3337, 0.5, 0.5461], ["Si", 0.5003, 0.8345, 0.5465], ["Si", 0.4995, 0.333, 0.5467], ["Si", 0.6665, 0.6669, 0.5454], ["Si", 0.8331, 0.0008, 0.5467], ["Si", 0.6657, 0.1666, 0.5458], ["Si", 0.8335, 0.4991, 0.5465], ["Si", 0.001, 0.8354, 0.547], ["Si", 0.9997, 0.333, 0.5465], ["C", 0.1667, 0.5, 0.5328], ["C", 0.3333, 0.8333, 0.5328], ["C", 0.1667, 1.0, 0.5328], ["C", 0.3333, 0.3333, 0.5328], ["C", 0.5, 0.6667, 0.5328], ["C", 0.5, 0.1667, 0.5328], ["C", 0.6667, 0.5, 0.5328], ["C", 0.8333, 0.8333, 0.5328], ["C", 0.6667, 1.0, 0.5328], ["C", 0.8333, 0.3333, 0.5328], ["C", 0.0, 0.6667, 0.5328], ["C", 0.0, 0.1667, 0.5328], ["Si", 0.1667, 0.5, 0.4912], ["Si", 0.3333, 0.8333, 0.4912], ["Si", 0.1667, 1.0, 0.4912], ["Si", 0.3333, 0.3333, 0.4912], ["Si", 0.5, 0.6667, 0.4912], ["Si", 0.5, 0.1667, 0.4912], ["Si", 0.6667, 0.5, 0.4912], ["Si", 0.8333, 0.8333, 0.4912], ["Si", 0.6667, 1.0, 0.4912], ["Si", 0.8333, 0.3333, 0.4912], ["Si", 0.0, 0.6667, 0.4912], ["Si", 0.0, 0.1667, 0.4912], ["C", 0.1667, 0.6667, 0.4774], ["C", 0.3333, 0.0, 0.4774], ["C", 0.1667, 0.1667, 0.4774], ["C", 0.3333, 0.5, 0.4774], ["C", 0.5, 0.8333, 0.4774], ["C", 0.5, 0.3333, 0.4774], ["C", 0.6667, 0.6667, 0.4774], ["C", 0.8333, 0.0, 0.4774], ["C", 0.6667, 0.1667, 0.4774], ["C", 0.8333, 0.5, 0.4774], ["C", 0.0, 0.8333, 0.4774], ["C", 0.0, 0.3333, 0.4774], ["Si", 0.1667, 0.6667, 0.4359], ["Si", 0.3333, 0.0, 0.4359], ["Si", 0.1667, 0.1667, 0.4359], ["Si", 0.3333, 0.5, 0.4359], ["Si", 0.5, 0.8333, 0.4359], ["Si", 0.5, 0.3333, 0.4359], ["Si", 0.6667, 0.6667, 0.4359], ["Si", 0.8333, 0.0, 0.4359], ["Si", 0.6667, 0.1667, 0.4359], ["Si", 0.8333, 0.5, 0.4359], ["Si", 0.0, 0.8333, 0.4359], ["Si", 0.0, 0.3333, 0.4359], ["C", 1.0, 0.5, 0.4222], ["C", 0.1667, 0.8333, 0.4222], ["C", 0.0, 0.0, 0.4222], ["C", 0.1667, 0.3333, 0.4222], ["C", 0.3333, 0.6667, 0.4222], ["C", 0.3333, 0.1667, 0.4222], ["C", 0.5, 0.5, 0.4222], ["C", 0.6667, 0.8333, 0.4222], ["C", 0.5, 1.0, 0.4222], ["C", 0.6667, 0.3333, 0.4222], ["C", 0.8333, 0.6667, 0.4222], ["C", 0.8333, 0.1667, 0.4222], ["Si", 1.0, 0.5, 0.3807], ["Si", 0.1667, 0.8333, 0.3807], ["Si", 0.0, 0.0, 0.3807], ["Si", 0.1667, 0.3333, 0.3807], ["Si", 0.3333, 0.6667, 0.3807], ["Si", 0.3333, 0.1667, 0.3807], ["Si", 0.5, 0.5, 0.3807], ["Si", 0.6667, 0.8333, 0.3807], ["Si", 0.5, 1.0, 0.3807], ["Si", 0.6667, 0.3333, 0.3807], ["Si", 0.8333, 0.6667, 0.3807], ["Si", 0.8333, 0.1667, 0.3807], ["C", 0.1667, 0.6667, 0.3668], ["C", 0.3333, 0.0, 0.3668], ["C", 0.1667, 0.1667, 0.3668], ["C", 0.3333, 0.5, 0.3668], ["C", 0.5, 0.8333, 0.3668], ["C", 0.5, 0.3333, 0.3668], ["C", 0.6667, 0.6667, 0.3668], ["C", 0.8333, 0.0, 0.3668], ["C", 0.6667, 0.1667, 0.3668], ["C", 0.8333, 0.5, 0.3668], ["C", 0.0, 0.8333, 0.3668], ["C", 0.0, 0.3333, 0.3668], ["H", 0.1667, 0.6667, 0.3433], ["H", 0.3333, 0.0, 0.3433], ["H", 0.1667, 0.1667, 0.3433], ["H", 0.3333, 0.5, 0.3433], ["H", 0.5, 0.8333, 0.3433], ["H", 0.5, 0.3333, 0.3433], ["H", 0.6667, 0.6667, 0.3433], ["H", 0.8333, 0.0, 0.3433], ["H", 0.6667, 0.1667, 0.3433], ["H", 0.8333, 0.5, 0.3433], ["H", 0.0, 0.8333, 0.3433], ["H", 0.0, 0.3333, 0.3433], ["Si", 0.9989, 0.498, 0.0015], ["Si", 0.1637, 0.8312, 0.0004], ["Si", 0.0035, 0.0092, 0.9971], ["Si", 0.1797, 0.3308, 0.9985], ["Si", 0.3339, 0.6676, 0.0002], ["Si", 0.3357, 0.1547, 0.9975], ["Si", 0.5043, 0.4991, 0.9988], ["Si", 0.6665, 0.8321, 0.001], ["Si", 0.5012, 0.9971, 0.0021], ["Si", 0.6679, 0.3348, 0.001], ["Si", 0.8342, 0.666, 0.0008], ["Si", 0.828, 0.1618, 0.0008], ["C", 0.166, 0.6657, 0.0139], ["C", 0.3334, 0.9941, 0.0143], ["C", 0.1722, 0.1633, 0.0129], ["C", 0.3377, 0.501, 0.0125], ["C", 0.5003, 0.8309, 0.0151], ["C", 0.4965, 0.3283, 0.0129], ["C", 0.6672, 0.666, 0.0139], ["C", 0.8357, 0.9994, 0.0138], ["C", 0.6662, 0.1682, 0.0148], ["C", 0.8345, 0.5, 0.0153], ["C", 0.999, 0.837, 0.0122], ["C", 0.0041, 0.3292, 0.0117], ["Si", 0.1667, 0.667, 0.0553], ["Si", 0.3333, 0.9992, 0.0554], ["Si", 0.1677, 0.1655, 0.0546], ["Si", 0.3344, 0.4999, 0.0546], ["Si", 0.4997, 0.8326, 0.0557], ["Si", 0.4982, 0.3317, 0.0546], ["Si", 0.6663, 0.6665, 0.0552], ["Si", 0.8345, 0.9997, 0.0551], ["Si", 0.6665, 0.1673, 0.0557], ["Si", 0.8333, 0.5, 0.0558], ["Si", 0.9994, 0.8347, 0.0546], ["Si", 0.001, 0.332, 0.0545], ["C", 0.1667, 0.5, 0.069], ["C", 0.3333, 0.8333, 0.069], ["C", 0.1667, 1.0, 0.069], ["C", 0.3333, 0.3333, 0.069], ["C", 0.5, 0.6667, 0.069], ["C", 0.5, 0.1667, 0.069], ["C", 0.6667, 0.5, 0.069], ["C", 0.8333, 0.8333, 0.069], ["C", 0.6667, 1.0, 0.069], ["C", 0.8333, 0.3333, 0.069], ["C", 0.0, 0.6667, 0.069], ["C", 0.0, 0.1667, 0.069], ["Si", 0.1667, 0.5, 0.1106], ["Si", 0.3333, 0.8333, 0.1106], ["Si", 0.1667, 1.0, 0.1106], ["Si", 0.3333, 0.3333, 0.1106], ["Si", 0.5, 0.6667, 0.1106], ["Si", 0.5, 0.1667, 0.1106], ["Si", 0.6667, 0.5, 0.1106], ["Si", 0.8333, 0.8333, 0.1106], ["Si", 0.6667, 1.0, 0.1106], ["Si", 0.8333, 0.3333, 0.1106], ["Si", 0.0, 0.6667, 0.1106], ["Si", 0.0, 0.1667, 0.1106], ["C", 0.1667, 0.6667, 0.1244], ["C", 0.3333, 0.0, 0.1244], ["C", 0.1667, 0.1667, 0.1244], ["C", 0.3333, 0.5, 0.1244], ["C", 0.5, 0.8333, 0.1244], ["C", 0.5, 0.3333, 0.1244], ["C", 0.6667, 0.6667, 0.1244], ["C", 0.8333, 0.0, 0.1244], ["C", 0.6667, 0.1667, 0.1244], ["C", 0.8333, 0.5, 0.1244], ["C", 0.0, 0.8333, 0.1244], ["C", 0.0, 0.3333, 0.1244], ["Si", 0.1667, 0.6667, 0.1659], ["Si", 0.3333, 0.0, 0.1659], ["Si", 0.1667, 0.1667, 0.1659], ["Si", 0.3333, 0.5, 0.1659], ["Si", 0.5, 0.8333, 0.1659], ["Si", 0.5, 0.3333, 0.1659], ["Si", 0.6667, 0.6667, 0.1659], ["Si", 0.8333, 0.0, 0.1659], ["Si", 0.6667, 0.1667, 0.1659], ["Si", 0.8333, 0.5, 0.1659], ["Si", 0.0, 0.8333, 0.1659], ["Si", 0.0, 0.3333, 0.1659], ["C", 1.0, 0.5, 0.1796], ["C", 0.1667, 0.8333, 0.1796], ["C", 0.0, 0.0, 0.1796], ["C", 0.1667, 0.3333, 0.1796], ["C", 0.3333, 0.6667, 0.1796], ["C", 0.3333, 0.1667, 0.1796], ["C", 0.5, 0.5, 0.1796], ["C", 0.6667, 0.8333, 0.1796], ["C", 0.5, 1.0, 0.1796], ["C", 0.6667, 0.3333, 0.1796], ["C", 0.8333, 0.6667, 0.1796], ["C", 0.8333, 0.1667, 0.1796], ["Si", 1.0, 0.5, 0.2212], ["Si", 0.1667, 0.8333, 0.2212], ["Si", 0.0, 0.0, 0.2212], ["Si", 0.1667, 0.3333, 0.2212], ["Si", 0.3333, 0.6667, 0.2212], ["Si", 0.3333, 0.1667, 0.2212], ["Si", 0.5, 0.5, 0.2212], ["Si", 0.6667, 0.8333, 0.2212], ["Si", 0.5, 1.0, 0.2212], ["Si", 0.6667, 0.3333, 0.2212], ["Si", 0.8333, 0.6667, 0.2212], ["Si", 0.8333, 0.1667, 0.2212], ["C", 0.1667, 0.6667, 0.235], ["C", 0.3333, 0.0, 0.235], ["C", 0.1667, 0.1667, 0.235], ["C", 0.3333, 0.5, 0.235], ["C", 0.5, 0.8333, 0.235], ["C", 0.5, 0.3333, 0.235], ["C", 0.6667, 0.6667, 0.235], ["C", 0.8333, 0.0, 0.235], ["C", 0.6667, 0.1667, 0.235], ["C", 0.8333, 0.5, 0.235], ["C", 0.0, 0.8333, 0.235], ["C", 0.0, 0.3333, 0.235], ["H", 0.1667, 0.6667, 0.2585], ["H", 0.3333, 0.0, 0.2585], ["H", 0.1667, 0.1667, 0.2585], ["H", 0.3333, 0.5, 0.2585], ["H", 0.5, 0.8333, 0.2585], ["H", 0.5, 0.3333, 0.2585], ["H", 0.6667, 0.6667, 0.2585], ["H", 0.8333, 0.0, 0.2585], ["H", 0.6667, 0.1667, 0.2585], ["H", 0.8333, 0.5, 0.2585], ["H", 0.0, 0.8333, 0.2585], ["H", 0.0, 0.3333, 0.2585], ["O", 0.3238, 0.8519, 0.9257], ["O", 0.6722, 0.1773, 0.6866], ["O", 0.8464, 0.3241, 0.7247], ["Si", 0.5861, 0.1343, 0.7912], ["Si", 0.8271, 0.7729, 0.874], ["Si", 0.2719, 0.9589, 0.9415], ["O", 0.0587, 0.0405, 0.7439], ["O", 0.3644, 0.3459, 0.7411], ["Si", 0.4919, 0.3665, 0.7184], ["O", 0.0094, 0.4737, 0.6393], ["O", 0.6435, 0.8537, 0.8077], ["O", 0.3197, 0.8126, 0.7373], ["Si", 0.8976, 0.94, 0.7307], ["Si", 0.674, 0.455, 0.8454], ["O", 0.224, 0.009, 0.9119], ["O", 0.3337, 0.6725, 0.9649], ["O", 0.5221, 0.025, 0.6371], ["Si", 0.2466, 0.7466, 0.8464], ["O", 0.8656, 0.8766, 0.8454], ["O", 0.3369, 0.1124, 0.9618], ["O", 0.6847, 0.6596, 0.7796], ["O", 0.0019, 0.1594, 0.8463], ["O", 0.5228, 0.5276, 0.6361], ["O", 0.6602, 0.8491, 0.9653], ["Si", 0.3129, 0.1793, 0.6716], ["O", 0.99, 0.2515, 0.6758], ["O", 0.8458, 0.3666, 0.9198], ["Si", 0.0931, 0.2042, 0.9407], ["Si", 0.3844, 0.433, 0.8336], ["Si", 0.8935, 0.4885, 0.7317], ["O", 0.6609, 0.3087, 0.6373], ["O", 0.3437, 0.051, 0.6802], ["O", 0.063, 0.5975, 0.7382], ["O", 0.5917, 0.015, 0.7277], ["O", 0.2199, 0.3199, 0.9634], ["O", 0.0324, 0.3714, 0.8751], ["Si", 0.6795, 0.503, 0.9512], ["Si", 0.3452, 0.6669, 0.6711], ["Si", 0.0877, 0.401, 0.659], ["O", 0.5916, 0.1871, 0.8224], ["O", 0.6707, 0.3574, 0.9654], ["O", 0.0174, 0.0513, 0.9605], ["Si", 0.0733, 0.535, 0.8683], ["O", 0.5572, 0.2624, 0.724], ["Si", 0.653, 0.9884, 0.9518], ["O", 0.9979, 0.2803, 0.9404], ["O", 0.0908, 0.6085, 0.835], ["O", 0.5476, 0.3751, 0.7796], ["O", 0.9882, 0.5006, 0.9664], ["O", 0.7299, 0.7957, 0.8985], ["O", 0.5185, 0.7665, 0.757], ["O", 0.977, 0.0294, 0.6403], ["O", 0.1998, 0.5224, 0.6814], ["Si", 0.244, 0.879, 0.6761], ["O", 0.1288, 0.8191, 0.7028], ["O", 0.4248, 0.3325, 0.6853], ["O", 0.4639, 0.607, 0.8328], ["Si", 0.0137, 0.0202, 0.8361], ["O", 0.9831, 0.8208, 0.8888], ["O", 0.8117, 0.5211, 0.7579], ["O", 0.5728, 0.852, 0.8641], ["O", 0.7466, 0.6792, 0.6708], ["O", 0.2952, 0.1319, 0.7767], ["Si", 0.7999, 0.4516, 0.8972], ["O", 0.8616, 0.777, 0.7236], ["Si", 0.6609, 0.7966, 0.7757], ["Si", 0.5181, 0.7779, 0.8324], ["Si", 0.312, 0.6943, 0.9302], ["Si", 0.9953, 0.1019, 0.6738], ["O", 0.1756, 0.3556, 0.6357], ["O", 0.1566, 0.841, 0.9647], ["O", 0.3255, 0.188, 0.6363], ["O", 0.2648, 0.3688, 0.8591], ["O", 0.7076, 0.3621, 0.8691], ["Si", 0.3764, 0.3077, 0.7753], ["Si", 0.999, 0.4279, 0.9364], ["O", 0.6122, 0.537, 0.7183], ["O", 0.6621, 0.8151, 0.6363], ["O", 0.1494, 0.0485, 0.8569], ["O", 0.1173, 0.2018, 0.9048], ["O", 0.1537, 0.1339, 0.6828], ["Si", 0.6627, 0.1677, 0.6528], ["O", 0.7921, 0.9277, 0.7573], ["O", 0.7349, 0.6101, 0.8626], ["O", 0.6492, 0.9779, 0.9168], ["O", 0.2474, 0.6498, 0.8745], ["O", 0.5123, 0.9917, 0.9659], ["O", 0.5026, 0.3868, 0.841], ["O", 0.492, 0.6696, 0.6808], ["O", 0.3485, 0.8122, 0.6797], ["Si", 0.1547, 0.7718, 0.7361], ["O", 0.5343, 0.5036, 0.963], ["O", 0.3412, 0.6637, 0.6355], ["O", 0.1718, 0.8408, 0.6422], ["O", 0.8546, 0.5467, 0.7013], ["O", 0.8175, 0.6474, 0.9651], ["Si", 0.5973, 0.8283, 0.8981], ["O", 0.7859, 0.1306, 0.9661], ["Si", 0.4802, 0.8942, 0.7502], ["Si", 0.6694, 0.1952, 0.7256], ["Si", 0.6048, 0.6713, 0.657], ["O", 0.7987, 0.1622, 0.6359], ["O", 0.379, 0.795, 0.8244], ["Si", 0.1293, 0.0044, 0.7722], ["O", 0.2366, 0.8769, 0.8613], ["O", 0.7057, 0.5053, 0.9165], ["O", 0.1212, 0.8526, 0.7629], ["O", 0.0425, 0.9983, 0.8019], ["O", 0.882, 0.0005, 0.6987], ["O", 0.3157, 0.369, 0.8009], ["O", 0.7632, 0.506, 0.8147], ["Si", 0.1049, 0.2689, 0.8724], ["Si", 0.7704, 0.6352, 0.704], ["O", 0.6859, 0.2148, 0.7642], ["Si", 0.7052, 0.5185, 0.7829], ["Si", 0.1504, 0.9361, 0.8807], ["O", 0.9598, 0.5698, 0.8848], ["O", 0.4734, 0.9722, 0.7804], ["O", 0.1539, 0.552, 0.9232], ["O", 0.4518, 0.7024, 0.9138]]}, "definitions": "The barrier for holes is the channel's valence edge less the insulator's, and that for electrons is the insulator's conduction edge less the channel's. By our own rule, the glass's valence edge passes over one filled level for every 20 anions, which in oxides usually puts it 0.2 to 0.7 eV under the highest, and with nitrogen can put it further. Its conduction edge passes over up to as many empty levels that are spread over fewer than ten atoms.", "notes_on_the_results": {"known_limit": "Against 12 measured cases on GaN and SiC, ten of this method's conduction edges were within about 0.8 eV, as often high as low. MgO's was about 3 eV too low, and that of an oxide of Al and Ti 1.5 eV too high. So a change in the barrier for electrons between insulators was no better than predicting none. "}, "run_times": ["r²SCAN and HSE06 on the channel's crystal (8 atoms): 8 s on 16 vCPUs (Intel Xeon).", "melt, quench and vibrations of the glass with PET-MAD, 6 runs (117 atoms): 2,438 to 2,602 s each on 4 vCPUs (AMD EPYC).", "r²SCAN relaxation of the glass in the DFT code, 6 runs (117 atoms): 114 to 294 s each on 16 vCPUs (AMD EPYC, Intel Xeon).", "levels of the glass in the DFT code, once with HSE06 and twice with dielectric-dependent PBE0, 6 runs (117 atoms): 205 to 374 s each on 16 vCPUs (AMD EPYC, Intel Xeon).", "melt and quench of the insulator on the channel with PET-MAD, 10 runs (288 atoms): 740 to 2,058 s each on 16 vCPUs (AMD EPYC, Intel Xeon).", "r²SCAN relaxation of the stack in the DFT code, 10 runs (384 atoms): 130 to 495 s each on 16 vCPUs (AMD EPYC, Intel Xeon)."]}